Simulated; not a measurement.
{"formula": "MgZnGa14", "space_group": "Cmmm", "property": "plasma frequency and Fermi velocity", "method": {"name": "r²SCAN", "program": "The DFT code and BoltzTraP2 26.3.1", "known_error": "In our tests on 28 metals, its plasma frequencies missed the measured ones by 13% in the median and were mostly too high, most of all in the magnets Fe and FeSn, at 1.7 and 2.6 times the measured."}, "notes": ["BoltzTraP2 interpolated the bands from 13065 irreducible k-points. The sums over the Fermi surface are at 300 K, without spin–orbit coupling. The plasma frequency is Drude's, unscreened. All electrons are taken to have one mean free path λ, which isn't calculated. Correlations that make electrons heavier are left out."], "values": {"plasma_frequency_eV": 8.99, "rms_fermi_velocity_1e5_m_per_s": 12.6, "resistivity_times_mean_free_path_1e-16_ohm_m2": 8.23, "lowest_plasma_frequency_eV": 8.42, "highest_plasma_frequency_eV": 9.46, "resistivity_times_mean_free_path_along_best_axis_1e-16_ohm_m2": 7.48, "resistivity_times_mean_free_path_along_worst_axis_1e-16_ohm_m2": 9.25}, "structure": {"cell": {"a": 8.213, "b": 8.454, "c": 8.127}, "sites": [["Mg", "2a", 0, 0, 0], ["Zn", "2b", 0.5, 0, 0], ["Ga", "2c", 0.5, 0, 0.5], ["Ga", "2d", 0, 0, 0.5], ["Ga", "4e", 0.25, 0.25, 0], ["Ga", "4f", 0.25, 0.25, 0.5], ["Ga", "8n", 0, 0.2531, 0.2473], ["Ga", "8o", 0.2553, 0, 0.249]], "relaxed_in": "r²SCAN", "starting_structure": "a calculated one from the Alexandria database"}, "ground_state": {"method": "r²SCAN", "program": "dft", "energy_above_hull_meV_per_atom": 126, "magnetic_order": "none"}, "notes_on_the_results": {"notes": ["The plasma frequency is 9.46 eV along b, 9.06 along a and 8.42 along c, with a root mean square of 8.99. On their own k-mesh, these sums have 0.34 states per eV and atom at the Fermi level.", "The resistivity times λ is 7.48 × 10⁻¹⁶ Ω m² along b, 8.15 along a and 9.25 along c, with a harmonic mean of 8.23."]}, "run_times": {"this_property": ["r²SCAN single point with band energies, 24 runs (16 atoms, 150 k-points): from 10 s (bands at 55 k-points) to 92 s (bands at 1,633 k-points) on 16 vCPUs, summing to 22 min.", "BoltzTraP2, band interpolation and Boltzmann transport, 5 runs (16 atoms, 11 bands): from 10 s (55 irreducible k-points) to 39 s (2,253 irreducible k-points) on 4 vCPUs (AMD EPYC), summing to 97 s.", "BoltzTraP2, band interpolation and Boltzmann transport, 2 runs (16 atoms, 11 bands): 2.2 min (6,084 irreducible k-points) and 10 min (13,065 irreducible k-points) on 32 vCPUs.", "Together these used 13 vCPU-hours."]}}